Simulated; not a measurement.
{"formula": "K2CrO4", "space_group": "Pnma", "property": "relaxed structure and ground state", "method": {"name": "vdW-DF3-opt2", "program": "VASP 6.6.1", "in_general": "The crystal is relaxed with density functional theory in VASP, a plane-wave PAW code, using vdW-DF3-opt2, a nonlocal van der Waals functional, with spin. DFT starts from a learned potential's guess (PET-MAD or PET-OMat) where that lies near the starting structure, and from the starting structure too where the guess goes far. A few collinear magnetic orders are tried wherever a moment survives, and the relaxation keeps the starting symmetry unless such an order lowers it. All this is at 0 K, for perfectly ordered crystals, without zero-point energy, spin–orbit coupling or a Hubbard U. VASP gives the energies, forces and stresses, and our own optimiser moves the atoms and the cell, with the stress corrected for the finite cutoff."}, "values": {"volume_Å3_per_atom": 16.28, "density_g_per_cm3": 2.83, "formation_energy_eV_per_atom": -2.193, "band_gap_eV": 2.94, "least_direct_gap_eV": 2.94, "magnetic_order": "none"}, "structure": {"cell": {"a": 7.604, "b": 5.824, "c": 10.293}, "sites": [["K", "4c", 0.0149, 0.25, 0.1967], ["K", "4c", 0.3368, 0.25, 0.9138], ["Cr", "4c", 0.2699, 0.25, 0.5779], ["O", "4c", 0.2006, 0.25, 0.4254], ["O", "4c", 0.4864, 0.25, 0.5832], ["O", "8d", 0.1924, 0.0188, 0.6509]], "relaxed_in": "vdW-DF3-opt2", "starting_structure": "a measured one from the Crystallography Open Database", "before_relaxation": {"space_group": "Pnma", "cell": {"a": 7.663, "b": 5.922, "c": 10.388}, "sites": [["K", "4c", 0.0111, 0.25, 0.1998], ["K", "4c", 0.3346, 0.25, 0.9145], ["Cr", "4c", 0.271, 0.25, 0.5794], ["O", "4c", 0.1976, 0.25, 0.43], ["O", "4c", 0.4845, 0.25, 0.58], ["O", "8d", 0.1978, 0.0233, 0.6529]]}}, "measured": ["Measured at an unlisted temperature: a = 7.663 Å, b = 5.922 Å and c = 10.388 Å (McGinnety, Acta Crystallographica B, 1972; COD 9007570). The relaxed volume is 3.3% smaller. In the measured cell, the relaxed fractional coordinates put every atom within 0.06 Å of its measured place."], "notes_on_the_results": {"notes": ["Relaxed K₂CrO₄: space group Pnma, 28 atoms in the primitive cell, 16.28 Å³ per atom, 2.83 g/cm³", "Neighbours: K1 has 9 O at 2.70 to 3.14 Å. K2 has 10 O at 2.66 to 3.22 Å [1 more O at 3.59 Å]. Cr has 4 O (3 at 1.65 and 1 at 1.66 Å) [CrO₄ tetrahedron]. O1 has 1 Cr at 1.66 Å and 5 K at 2.70 to 3.22 Å. O2 has 1 Cr at 1.65 Å and 4 K (1 at 2.66, 1 at 2.89 and 2 at 3.14 Å). O3 has 1 Cr at 1.65 Å and 5 K at 2.72 to 3.22 Å. The shortest K–Cr distance is 3.29 Å and K–K 3.80 Å.", "Formation energy: −2.193 eV per atom, from bcc K (space group Im-3m), antiferromagnetic bcc Cr (space group Im-3m) and O₂ molecules.", "Magnetism: no moments survive from a start with parallel spins.", "Band gap (vdW-DF3-opt2): 2.94 eV, direct, at Γ."]}, "run_times": {"this_calculation": ["The learned potential PET-OMat, first guess at the structure, which DFT may not use (28 atoms): 11 s on 4 vCPUs (AMD EPYC).", "VASP, vdW-DF3-opt2 single point, 2 runs (28 atoms): 3.9 min (48 k-points) and 10 min (12 k-points, spin-polarised, light settings) on 32 vCPUs (AMD EPYC).", "The learned potential PET-OMat, finite-difference Hessian to precondition DFT's relaxation (28 atoms): 9 s on 4 vCPUs (AMD EPYC).", "VASP, vdW-DF3-opt2 relaxation (28 atoms, 12 k-points, 5 steps): 7.2 min on 32 vCPUs (AMD EPYC).", "VASP, vdW-DF3-opt2 single point with band energies (28 atoms, 24 k-points, bands at 72 k-points): 9.7 min on 32 vCPUs (Intel Xeon).", "Together these used 17 vCPU-hours."]}}